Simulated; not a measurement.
{"formula": "Ga2O3", "space_group": "C2/m", "property": "relaxed structure and formation energy", "method": {"name": "r²SCAN", "program": "dft", "known_error": "On oxides and halides in our tests, it missed measured formation enthalpies by 0.07 eV per atom and volumes by 1% on average. Its competing phases and elements may have used one too. Put on one zero, their energies agreed within 0.13 meV per atom in nine of ten, but about one magnetic run in fifty ended in another state."}, "notes": ["A learned potential took the relaxation's first steps, and DFT finished it. No distortion of lower symmetry was looked for, except any that an order of spins or orbitals brings, so the crystal may be unstable against one.", "The hull is built from a list of measured and predicted phases of these elements, in the same method. Most of those were relaxed by a learned potential and then loosely by DFT, which in a few left the potential's cell as it was.", "A label such as Ga1 counts that element's sites, in the structure's order.", "The formation energy is relative to α-Ga and O₂ molecules.", "The gap in r²SCAN is typically 20 to 30% too narrow, by our tests."], "values": {"formation_energy_eV_per_atom": -2.087, "energy_above_hull_meV_per_atom": 0, "cohesive_energy_eV_per_atom": 4.93, "band_gap_eV": 3.02, "gap_is_direct": false, "least_direct_gap_eV": 3.05, "density_g_per_cm3": 5.93, "volume_Å3_per_atom": 10.5, "magnetic_order": "none", "dimensions_of_bonding": 3, "is_polar": false, "nearest_neighbours_Å": {"Ga–O": 1.83}, "neighbours": {"Ga1": "4 O (1 at 1.83, 2 at 1.84 and 1 at 1.87 Å) [GaO₄ tetrahedron, angles 106 to 120°]", "Ga2": "6 O (3 at 1.94, 1 at 2.01 and 2 at 2.08 Å) [GaO₆ octahedron, angles 81 to 103°]", "O1": "3 Ga (1 at 1.83 and 2 at 1.94 Å)", "O2": "4 Ga (1 at 1.87, 1 at 2.01 and 2 at 2.08 Å)", "O3": "3 Ga (2 at 1.84 and 1 at 1.94 Å)"}, "shortest_distances_of_other_pairs_Å": {"Ga–Ga": 3.04}, "lowest_mixture_of_other_formulas": [{"formula": "Ga3O5", "space_group": "Pnma", "share_of_atoms": 0.8, "formation_energy_eV_per_atom": -1.747, "structure_is_from": "the Materials Project"}, {"formula": "GaO", "space_group": "Pbca", "share_of_atoms": 0.2, "formation_energy_eV_per_atom": -1.769, "structure_is_from": "our own calculations"}], "energy_above_that_mixture_meV_per_atom": -335}, "measured": ["Measured at 273 K: a = 12.214 Å, b = 3.037 Å, c = 5.798 Å and β = 103.83° (Åhman et al., Acta Crystallographica C, 1996; COD 2004987). The relaxed volume is 0.6% larger. In the measured cell, the relaxed fractional coordinates put every atom within 0.01 Å of its measured place.", "The measured enthalpy of formation is −2.258 eV per atom, at room temperature, taken here to be of the form with space group C2/m (quoted by Friedrich et al., arXiv:1811.08952, 2018).", "The measured band gap is 4.85 eV, at an unstated temperature, taken here to be of the form with space group C2/m (quoted by Barbosa et al., arXiv:1908.09569, 2019).", "Another published value of the band gap is 4.55 eV, at room temperature, by reflection electron energy loss spectroscopy, on a homoepitaxial film, taken here to be of the form with space group C2/m (Wakabayashi et al., Applied Physics Letters, 2018).", "The measured least direct gap is 5.04 eV, with the exciton modelled separately, at an unstated temperature, by spectroscopic ellipsometry, on a single crystal (Mock et al., arXiv:1704.06711, 2017).", "The measured optical gap is 4.92 eV, the energy of the lowest exciton, at an unstated temperature, by spectroscopic ellipsometry, on a single crystal, taken here to be of the form with space group C2/m (Mock et al., arXiv:1704.06711, 2017).", "The measured optical gap is 4.79 eV, for light polarised along b, at room temperature, from a Tauc plot, on a single crystal, taken here to be of the form with space group C2/m (Jesenovec et al., arXiv:2201.03673, 2022). In this crystal's measurements, a, b and c should be those of about 12.21, 3.04 and 5.80 Å. They haven't been renamed to suit the calculated cell, which may name its axes otherwise, as may the papers.", "The measured optical gap is 4.51 eV, for light polarised along c, at room temperature, from a Tauc plot, on a single crystal, taken here to be of the form with space group C2/m (Jesenovec et al., arXiv:2201.03673, 2022). In this crystal's measurements, a, b and c should be those of about 12.21, 3.04 and 5.80 Å. They haven't been renamed to suit the calculated cell, which may name its axes otherwise, as may the papers.", "The measured binding energy of the exciton is 0.12 eV, by spectroscopic ellipsometry, on a single crystal (Mock et al., arXiv:1704.06711, 2017).", "The measured electron mass is 0.28 mₑ (quoted by Barbosa et al., arXiv:1908.09569, 2019).", "The measured bulk modulus is 182.6 GPa, by resonant ultrasound spectroscopy, on a single crystal (Adachi et al., Journal of Applied Physics, 2018).", "The measured isotropic shear modulus is 79.9 GPa, from the averaged elastic constants, on a single crystal (Adachi et al., Journal of Applied Physics, 2018).", "The measured isotropic Young's modulus is 209.3 GPa, from the averaged elastic constants, on a single crystal (Adachi et al., Journal of Applied Physics, 2018).", "The measured isotropic Poisson's ratio is 0.31, from the averaged elastic constants, on a single crystal (Adachi et al., Journal of Applied Physics, 2018).", "The measured hardness is 8.8 GPa, a Vickers hardness, at room temperature, from the size of indents, on a single crystal (Butenko et al., Materials Physics and Mechanics, 2023).", "The measured Debye temperature is 562 K, from the elastic constants, on a single crystal (Adachi et al., Journal of Applied Physics, 2018).", "The measured melting point is 2080 K (quoted by Seko et al., arXiv:1310.1546, 2013).", "The measured heat capacity is 18.42 J/(K·mol of atoms), at 298.15 K, from a thermochemical table (quoted by the CRC Handbook of Chemistry and Physics, 2000).", "The measured standard entropy is 17 J/(K·mol of atoms), at 298.15 K, from a thermochemical table (quoted by the CRC Handbook of Chemistry and Physics, 2000).", "The measured linear thermal expansion is 3.65 × 10⁻⁶/K, at room temperature, by x-ray diffraction, on a powder (Aziz et al., 2024).", "The measured linear thermal expansion is 1.54 × 10⁻⁶/K, along a, from 300 to 700 K (quoted by Chiang et al., Nanomaterials, 2022). Expansion usually quickens as a crystal warms, so a value that takes in higher temperatures tends to lie above the one at 300 K. In this crystal's measurements, a, b and c should be those of about 12.21, 3.04 and 5.80 Å. They haven't been renamed to suit the calculated cell, which may name its axes otherwise, as may the papers.", "The measured linear thermal expansion is 3.37 × 10⁻⁶/K, along b, from 300 to 700 K (quoted by Chiang et al., Nanomaterials, 2022). Expansion usually quickens as a crystal warms, so a value that takes in higher temperatures tends to lie above the one at 300 K. In this crystal's measurements, a, b and c should be those of about 12.21, 3.04 and 5.80 Å. They haven't been renamed to suit the calculated cell, which may name its axes otherwise, as may the papers.", "The measured linear thermal expansion is 3.15 × 10⁻⁶/K, along c, from 300 to 700 K (quoted by Chiang et al., Nanomaterials, 2022). Expansion usually quickens as a crystal warms, so a value that takes in higher temperatures tends to lie above the one at 300 K. In this crystal's measurements, a, b and c should be those of about 12.21, 3.04 and 5.80 Å. They haven't been renamed to suit the calculated cell, which may name its axes otherwise, as may the papers.", "The measured thermal conductivity of the lattice is 11 W/(m K), along a, at room temperature, by the 2ω method, on a Mg-doped single crystal (Handwerg et al., arXiv:1506.05294, 2015). In this crystal's measurements, a, b and c should be those of about 12.21, 3.04 and 5.80 Å. They haven't been renamed to suit the calculated cell, which may name its axes otherwise, as may the papers.", "The measured thermal conductivity of the lattice is 29 W/(m K), along b, at room temperature, by the 2ω method, on a Mg-doped single crystal (Handwerg et al., arXiv:1506.05294, 2015). In this crystal's measurements, a, b and c should be those of about 12.21, 3.04 and 5.80 Å. They haven't been renamed to suit the calculated cell, which may name its axes otherwise, as may the papers.", "Another published value of the thermal conductivity of the lattice is 22.5 W/(m K), along b, at room temperature, by time-domain thermoreflectance, on a single crystal (Jiang et al., arXiv:1809.04762, 2018). In this crystal's measurements, a, b and c should be those of about 12.21, 3.04 and 5.80 Å. They haven't been renamed to suit the calculated cell, which may name its axes otherwise, as may the papers.", "The measured highest Raman-active phonon that isn't an LO mode is 767 cm⁻¹, at room temperature, by Raman scattering, on a single crystal (Kranert et al., Scientific Reports, 2016).", "The measured static permittivity is 10.11, along a, by terahertz transmission, on a single crystal (Gopalan et al., arXiv:2010.03107, 2020). In this crystal's measurements, a, b and c should be those of about 12.21, 3.04 and 5.80 Å. They haven't been renamed to suit the calculated cell, which may name its axes otherwise, as may the papers.", "The measured static permittivity is 10.6, along b, by terahertz ellipsometry, on a single crystal (Gopalan et al., arXiv:2010.03107, 2020). In this crystal's measurements, a, b and c should be those of about 12.21, 3.04 and 5.80 Å. They haven't been renamed to suit the calculated cell, which may name its axes otherwise, as may the papers.", "The measured static permittivity is 12.4, along c, by terahertz ellipsometry, on a single crystal (Gopalan et al., arXiv:2010.03107, 2020). In this crystal's measurements, a, b and c should be those of about 12.21, 3.04 and 5.80 Å. They haven't been renamed to suit the calculated cell, which may name its axes otherwise, as may the papers.", "The measured electronic permittivity is 3.48, along a, by spectroscopic ellipsometry, on a single crystal (Sturm et al., arXiv:1507.05401, 2015). In this crystal's measurements, a, b and c should be those of about 12.21, 3.04 and 5.80 Å. They haven't been renamed to suit the calculated cell, which may name its axes otherwise, as may the papers.", "The measured electronic permittivity is 3.63, along b, by spectroscopic ellipsometry, on a single crystal (Sturm et al., arXiv:1507.05401, 2015). In this crystal's measurements, a, b and c should be those of about 12.21, 3.04 and 5.80 Å. They haven't been renamed to suit the calculated cell, which may name its axes otherwise, as may the papers.", "The measured electronic permittivity is 3.56, along c, at 0.75 eV, by spectroscopic ellipsometry, on a single crystal (Mock et al., arXiv:1704.06711, 2017). In this crystal's measurements, a, b and c should be those of about 12.21, 3.04 and 5.80 Å. They haven't been renamed to suit the calculated cell, which may name its axes otherwise, as may the papers.", "The measured electron affinity is 4 eV, on the (100) face, by photoemission spectroscopy, on a single crystal (Mohamed et al., Applied Physics Letters, 2012). In this crystal's measurements, a, b and c should be those of about 12.21, 3.04 and 5.80 Å. They haven't been renamed to suit the calculated cell, which may name its axes otherwise, as may the papers.", "The measured quadrupole coupling of its Ga atoms is 17.4 MHz, for ⁶⁹Ga at the four-coordinate site, the larger coupling, by solid-state NMR, on a powder (Ash and Grandinetti, Magnetic Resonance in Chemistry, 2006).", "A measured enthalpy of formation is usually for about 298 K, and from the elements in their standard states. It includes zero-point motion and the heat that the compound and its elements take up from 0 K, which a calculated formation energy leaves out.", "A measured gap includes the effects of vibrations and of spin–orbit coupling, which usually narrow it, and an optical one is lower again by the exciton's binding. Where the gap is indirect, a value that isn't said to be direct or indirect may be the lowest direct gap.", "Measured: band gap 4.8 eV (β, 298 K).", "Measured: band gap 4.9 eV (monoclinic).", "Measured: band gap 4.9 eV (direct).", "Measured: cohesive energy 4.94 eV per atom (heats of formation).", "Measured: density 5.88 g/cm³ (β, X-ray density).", "Measured: density 5.95 g/cm³ (β).", "Measured: density 5.96 g/cm³ (β).", "Measured: formation enthalpy -1089 kJ/mol (298.15 K).", "Measured: formation enthalpy -260.3 kcal/mol (β, 298 K).", "Measured: smallest direct gap 4.9 eV (β, ARPES).", "Measured: smallest direct gap 4.76 eV (β, monoclinic).", "Measured: volume 10.44 Å³/atom (273 K, diffraction)."], "structure": {"cell": {"a": 12.255, "b": 3.039, "c": 5.808, "beta": 103.81}, "sites": [["Ga", "4i", 0.0905, 0, 0.2948], ["Ga", "4i", 0.3413, 0, 0.1855], ["O", "4i", 0.1642, 0, 0.6092], ["O", "4i", 0.1733, 0, 0.0635], ["O", "4i", 0.4963, 0, 0.7562]], "relaxed_in": "r²SCAN", "before_relaxation": {"source": "a measured one from the Crystallography Open Database", "space_group": "C2/m", "cell": {"a": 12.214, "b": 3.037, "c": 5.798, "beta": 103.83}, "sites": [["Ga", "4i", 0.0905, 0, 0.2946], ["Ga", "4i", 0.3413, 0, 0.186], ["O", "4i", 0.1645, 0, 0.6098], ["O", "4i", 0.1733, 0, 0.0632], ["O", "4i", 0.4959, 0, 0.7566]]}}, "notes_on_the_results": {"notes": ["Through its 4 O, Ga1 shares corners with 9 Ga (Ga–O–Ga 112 to 124°). Through its 6 O, Ga2 shares edges with 4 Ga, and corners with 7 Ga (Ga–O–Ga 116 to 124°).", "Another structure of this formula, one built by analogy with a form of Al₂O₃, in space group Pna2_1, lies 16 meV per atom above the crystal.", "The relaxed crystal is itself among the listed phases, one from the Materials Project, and the Materials Project or the COD lists a sample in its space group.", "No moments survive from a start with parallel spins.", "The band gap is indirect, from a point near k = (1, 0.1, −0.5) to Γ. The least direct gap lies at Γ. Here k is in the reciprocal axes of the conventional cell."]}, "run_times": {"relaxation_and_ground_state": ["r²SCAN single point, 2 runs (10 atoms): 12 s (405 k-points) and 21 s (96 k-points, spin-polarised) on 4 vCPUs (Intel Xeon).", "r²SCAN relaxation (10 atoms, 96 k-points, 6 steps): 25 s on 4 vCPUs (Intel Xeon).", "r²SCAN single point with band energies, 3 runs (10 atoms, 96 k-points): from 13 s (bands at 34 k-points) to 35 s (bands at 179 k-points) on 4 vCPUs (Intel Xeon), summing to 63 s.", "Together these used 8.1 vCPU-minutes."]}}